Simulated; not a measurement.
{"material": "amorphous SiO₂/largely crystalline HfO₂ with an oxide layer of Sn, at 10.9×10¹⁴ cations/cm²", "family": "thinner and thicker dipole layers between amorphous silica and largely crystalline hafnia", "design": {"dopant": "Sn", "codopant": null, "share": 50, "cations": 12}, "added_cations_1e14_per_cm2": {"Sn": 10.88}, "method": "Learned potentials made this structure. NEP89 quenched the two films, and PET-MAD relaxed them, and then, with every mass set to 25 u, melted the middle of the stack at 5000 K, held it at 3200 K for 4.5 ps, cooled it to 1400 K in 9 ps and then to 100 K, and relaxed it. r²SCAN at 500 eV (PAW, Γ point, dipole correction) then relaxed it for up to 12 steps, towards 0.12 eV/Å. Atoms tagged 0 stayed where the potentials put them, and those tagged 2 moved as one body. The undoped stacks' and crystalline oxides' values were calculated beforehand in the DFT code, with the same PAW files. A threshold shift is the vacuum step of a blank, which is the same stack with a layer of HfO₂, less this stack's. The blank's layer has as many cations as this one. What HSE06 adds to the blank is taken from a blank with eight. No cell was tested for whether bonds still join the silica to the hafnia.", "check_against_measurements": "At this dose the method failed its check. With La, Al and Y, mean shifts from the blank were 0.37 V off, where predicting no shift gives 0.29, though the three came out in the measured order. From the stack with no layer, which wasn't the check's zero, they were 0.20 V off. The measured values were interpolated or scaled from other doses, and the other elements and quantities are unchecked at this one. No measured shift was compared for Sn.", "limits": "There is no silicon channel, gate metal or fixed charge, and the layer was put at the interface by hand. The potentials have no explicit long-range electrostatics. PET-MAD's energies favour large dipoles more than r²SCAN's do, so it probably exaggerates differences between layers. The slab's free faces can set its gap. The melt's height is fixed by an assumed volume for each oxide, which the added thickness mostly repeats.", "note": "This is one small glass. Its step scatters from glass to glass by 0.6 to 1.2 V, depending on the layer, so only the mean of many is a prediction. A state's shares are as the DFT code divides it among the atoms, and another division would give other shares.", "zero_of_the_shifts": "The blank only adds HfO₂ to HfO₂, which should shift nothing, yet its vacuum step lies 0.41 ± 0.05 V from that of the stack with no layer, for an unknown cause. So the zero of these shifts is unsure by about that much, and those from the blank were mostly more negative than the measured ones.", "threshold_shift_of_all_cells_V": {"mean": 0.073, "standard_error": 0.07, "cells": 122, "mean_from_the_stack_with_no_layer": 0.473}, "r2SCAN": {"vacuum_step_hafnia_less_silica_eV": -1.198, "slab_gap_eV": 2.824, "highest_filled_state_shares": {"Si": 0.0, "O": 0.95, "Hf": 0.02, "Sn": 0.03}, "lowest_empty_state_shares": {"Si": 0.02, "O": 0.59, "Hf": 0.04, "Sn": 0.35}, "threshold_shift_V": -0.555, "largest_force_left_eV_per_angstrom": 2.983, "dopants": {"Sn": {"effective_coordination_number": 5.02, "oxygen_bond_angstrom": 2.039, "share_of_its_oxygens_on_Si": 0.42, "share_of_its_oxygens_on_Hf": 0.44}}, "Si_O_Si_bridges": 40, "oxygens_on_one_Si": 17, "O_O_bonds": 0}, "structure_from_the_learned_potentials": {"cell_angstrom": [10.5, 10.5, 31.0], "elements": "Si O O O O O O O O O Si O Si O O Si Si Si O O O O Si O O O O O Si O O Si O O O Si Si O O O O O O O O Si O Si O O Si Si Si O Si Si Si Si O O Si O O Si O O O Si O O Si O O O Hf Hf Hf O O Hf Hf O O O O Hf O O O Hf O O Hf O O O Hf O O Hf Hf Hf O Hf O O O O Hf O Hf O O O Hf Hf O O O O Hf O Hf O Hf O O O O Hf O O O O O O O Hf O O O O Hf Hf O Sn Sn Sn Sn O O O Sn Sn Sn O O O O Sn Sn Sn O O O O O O O O O O O O O Sn Sn O O O", "tags": "101111111000101100001001001001001111110001001000101111111000110011000111211211111111222211121212121221211221222221112122212122121222112111211222111111111111111111111111111111111111", "positions_angstrom": [[10.244, 1.405, 10.87], [1.604, 3.578, 8.729], [9.04, 1.607, 9.749], [2.959, 1.302, 9.554], [3.876, 6.468, 10.909], [8.408, 9.543, 9.861], [7.22, 3.074, 14.209], [5.717, 4.764, 10.368], [4.804, 0.023, 11.026], [5.848, 6.997, 9.091], [1.526, 3.075, 7.196], [8.261, 9.441, 5.464], [9.799, 1.5, 16.861], [1.726, 1.472, 7.13], [5.873, 2.518, 11.499], [1.156, 5.897, 13.9], [8.939, 3.014, 6.11], [4.393, 4.19, 7.138], [9.164, 0.213, 7.587], [5.529, 4.785, 6.079], [8.91, 4.644, 15.982], [5.599, 0.946, 6.293], [9.341, 0.075, 5.97], [9.221, 7.664, 11.917], [7.541, 5.536, 7.649], [2.897, 3.779, 6.532], [4.47, 3.809, 15.794], [0.413, 10.182, 5.708], [8.28, 0.438, 8.908], [2.636, 6.381, 13.371], [4.138, 5.215, 8.37], [7.196, 8.347, 6.096], [3.428, 3.504, 10.72], [6.873, 0.569, 12.711], [0.486, 0.038, 10.372], [9.215, 8.202, 10.381], [1.236, 9.349, 9.567], [6.439, 9.473, 18.228], [1.435, 9.415, 7.948], [3.192, 10.084, 6.06], [8.231, 4.339, 5.407], [9.489, 1.429, 12.28], [5.116, 2.912, 7.833], [6.744, 0.899, 8.623], [8.474, 6.839, 9.766], [7.1, 5.345, 6.089], [7.702, 2.66, 7.134], [7.386, 6.855, 8.592], [2.751, 9.247, 10.117], [7.171, 6.848, 5.409], [2.254, 2.711, 9.982], [4.812, 5.905, 9.686], [8.169, 3.26, 15.472], [0.951, 2.484, 10.902], [3.818, 10.431, 9.756], [4.903, 3.762, 11.366], [5.288, 0.395, 12.547], [1.708, 10.411, 6.692], [7.702, 8.119, 7.626], [9.097, 1.572, 5.319], [5.852, 8.298, 13.998], [7.47, 6.032, 18.583], [4.488, 10.1, 8.289], [6.295, 1.896, 7.431], [0.238, 8.104, 9.815], [2.859, 8.276, 16.415], [5.653, 8.899, 6.114], [4.717, 10.113, 6.68], [10.487, 3.394, 6.621], [4.314, 1.524, 13.278], [4.017, 6.162, 12.552], [5.206, 7.074, 13.161], [4.704, 5.964, 25.681], [0.658, 0.723, 16.751], [5.274, 5.899, 20.08], [6.143, 9.467, 24.154], [10.472, 2.469, 20.342], [6.446, 4.186, 20.13], [9.076, 7.961, 19.643], [7.931, 0.694, 21.552], [2.581, 7.632, 21.557], [3.789, 7.727, 19.67], [1.163, 2.397, 22.016], [6.47, 5.963, 22.025], [2.263, 5.966, 25.63], [0.893, 2.466, 24.149], [9.955, 9.466, 25.681], [5.028, 0.717, 23.863], [4.318, 0.729, 20.417], [5.192, 2.53, 20.433], [8.986, 9.377, 21.759], [10.277, 7.716, 23.866], [5.046, 9.387, 20.06], [5.03, 7.715, 23.868], [5.596, 8.156, 15.62], [10.279, 4.217, 23.865], [6.684, 1.095, 17.81], [2.263, 2.466, 25.622], [5.002, 5.743, 18.149], [8.809, 4.214, 25.258], [6.146, 2.466, 24.159], [7.786, 4.218, 21.608], [9.955, 5.965, 25.681], [7.749, 7.755, 21.578], [6.474, 2.464, 22.069], [5.029, 4.215, 23.867], [2.304, 0.714, 23.667], [7.429, 8.532, 13.84], [0.894, 5.967, 24.155], [2.263, 9.47, 25.628], [3.557, 4.213, 25.255], [7.514, 2.468, 25.637], [7.557, 4.211, 23.674], [5.778, 0.663, 16.036], [2.581, 4.237, 21.563], [10.419, 5.823, 20.23], [7.556, 0.721, 23.674], [10.096, 2.874, 17.849], [7.556, 7.716, 23.673], [4.704, 9.465, 25.678], [3.557, 0.714, 25.253], [3.696, 2.56, 21.911], [6.143, 5.964, 24.157], [10.245, 5.589, 18.136], [3.558, 7.714, 25.256], [7.513, 9.469, 25.628], [6.439, 9.563, 21.857], [2.307, 4.217, 23.668], [3.71, 9.294, 21.693], [8.808, 7.715, 25.257], [9.957, 2.464, 25.678], [10.277, 0.715, 23.863], [3.884, 4.125, 19.914], [8.591, 0.661, 17.505], [4.704, 2.463, 25.681], [5.105, 2.418, 18.321], [8.997, 2.476, 21.791], [2.686, 0.744, 21.587], [7.514, 5.967, 25.63], [6.82, 1.114, 19.884], [8.956, 6.032, 21.59], [2.306, 7.715, 23.672], [0.894, 9.466, 24.153], [8.809, 0.715, 25.257], [3.752, 5.982, 21.603], [4.016, 4.115, 17.719], [0.949, 4.429, 16.965], [8.478, 4.482, 17.961], [4.522, 2.015, 15.129], [1.235, 7.355, 19.951], [9.342, 2.124, 15.435], [1.17, 5.954, 22.03], [9.061, 5.614, 12.064], [4.388, 9.541, 16.288], [7.704, 2.339, 12.347], [0.411, 5.244, 12.618], [7.35, 3.006, 16.964], [6.356, 7.709, 20.084], [8.121, 5.8, 13.766], [8.831, 7.4, 14.623], [7.688, 7.924, 18.084], [2.365, 7.64, 18.164], [2.323, 2.962, 17.528], [8.79, 7.952, 16.507], [1.338, 4.761, 15.088], [1.338, 9.428, 18.639], [4.962, 9.6, 13.552], [9.07, 4.071, 19.908], [1.133, 4.207, 20.136], [1.715, 1.282, 19.805], [8.372, 3.966, 11.359], [0.288, 7.153, 14.504], [4.536, 4.618, 12.706], [3.975, 10.103, 18.242], [9.566, 0.665, 20.091], [10.466, 9.379, 20.177], [2.263, 0.782, 17.871], [1.218, 9.498, 21.798], [3.202, 0.7, 15.975], [2.392, 5.636, 17.739]]}, "structure_after_r2SCAN": {"cell_angstrom": [10.5, 10.5, 31.0], "elements": "Si O O O O O O O O O Si O Si O O Si Si Si O O O O Si O O O O O Si O O Si O O O Si Si O O O O O O O O Si O Si O O Si Si Si O Si Si Si Si O O Si O O Si O O O Si O O Si O O O Hf Hf Hf O O Hf Hf O O O O Hf O O O Hf O O Hf O O O Hf O O Hf Hf Hf O Hf O O O O Hf O Hf O O O Hf Hf O O O O Hf O Hf O Hf O O O O Hf O O O O O O O Hf O O O O Hf Hf O Sn Sn Sn Sn O O O Sn Sn Sn O O O O Sn Sn Sn O O O O O O O O O O O O O Sn Sn O O O", "tags": "101111111000101100001001001001001111110001001000101111111000110011000111211211111111222211121212121221211221222221112122212122121222112111211222111111111111111111111111111111111111", "positions_angstrom": [[10.261, 1.384, 10.893], [1.604, 3.578, 8.729], [9.076, 1.573, 9.749], [2.935, 1.257, 9.559], [3.949, 6.49, 10.917], [8.364, 9.541, 9.853], [6.755, 3.493, 13.859], [5.78, 4.813, 10.338], [4.86, -0.048, 10.945], [5.848, 6.997, 9.091], [1.526, 3.075, 7.196], [8.261, 9.441, 5.464], [9.667, 2.586, 16.008], [1.726, 1.472, 7.13], [5.969, 2.508, 11.252], [1.022, 5.943, 13.542], [8.939, 3.014, 6.11], [4.393, 4.19, 7.138], [9.164, 0.213, 7.587], [5.529, 4.785, 6.079], [8.125, 5.952, 15.579], [5.599, 0.946, 6.293], [9.341, 0.075, 5.97], [9.214, 7.665, 11.904], [7.541, 5.536, 7.649], [2.897, 3.779, 6.532], [4.334, 4.588, 15.137], [0.413, 10.182, 5.708], [8.28, 0.438, 8.908], [2.538, 6.35, 13.185], [4.138, 5.215, 8.37], [7.196, 8.347, 6.096], [3.503, 3.496, 10.558], [6.826, 0.679, 12.739], [0.473, -0.019, 10.445], [9.193, 8.247, 10.4], [1.208, 9.331, 9.562], [6.4, 10.438, 17.701], [1.435, 9.415, 7.948], [3.192, 10.084, 6.06], [8.231, 4.339, 5.407], [9.466, 1.424, 12.287], [5.116, 2.912, 7.833], [6.744, 0.899, 8.623], [8.438, 6.797, 9.819], [7.1, 5.345, 6.089], [7.702, 2.66, 7.134], [7.386, 6.855, 8.592], [2.728, 9.211, 10.113], [7.171, 6.848, 5.409], [2.257, 2.687, 9.958], [4.82, 5.912, 9.667], [7.83, 4.456, 14.787], [0.989, 2.443, 10.918], [3.803, 10.388, 9.739], [4.955, 3.728, 11.222], [5.276, 0.492, 12.41], [1.708, 10.411, 6.692], [7.702, 8.119, 7.626], [9.097, 1.572, 5.319], [5.689, 8.379, 13.968], [7.237, 7.106, 18.156], [4.488, 10.1, 8.289], [6.295, 1.896, 7.431], [0.172, 8.092, 9.733], [2.88, 9.027, 15.622], [5.653, 8.899, 6.114], [4.717, 10.113, 6.68], [10.487, 3.394, 6.621], [4.25, 1.662, 12.915], [3.967, 6.12, 12.542], [4.924, 7.054, 13.434], [4.641, 6.834, 24.946], [0.546, 1.832, 15.843], [5.225, 6.762, 19.301], [6.08, 10.337, 23.42], [10.374, 3.295, 19.623], [6.493, 5.008, 19.235], [8.815, 8.975, 18.887], [7.879, 1.522, 20.84], [2.48, 8.48, 20.811], [3.6, 8.512, 18.891], [1.107, 3.256, 21.277], [6.386, 6.723, 21.255], [2.199, 6.836, 24.895], [0.829, 3.336, 23.414], [9.892, 10.336, 24.946], [4.965, 1.587, 23.128], [4.281, 1.595, 19.716], [5.142, 3.379, 19.714], [8.924, 10.236, 21.071], [10.214, 8.586, 23.132], [4.856, 10.218, 19.305], [4.966, 8.585, 23.133], [5.754, 8.762, 15.612], [10.215, 5.087, 23.13], [6.684, 1.984, 17.148], [2.199, 3.336, 24.888], [4.963, 6.478, 17.353], [8.745, 5.084, 24.523], [6.082, 3.336, 23.424], [7.704, 5.07, 20.907], [9.892, 6.835, 24.946], [7.653, 8.668, 20.798], [6.388, 3.41, 21.346], [4.965, 5.085, 23.132], [2.241, 1.584, 22.932], [7.177, 8.257, 13.354], [0.83, 6.837, 23.42], [2.199, 10.34, 24.893], [3.493, 5.084, 24.52], [7.45, 3.339, 24.902], [7.493, 5.081, 22.939], [5.689, 1.384, 15.445], [2.527, 5.104, 20.83], [10.335, 6.689, 19.55], [7.493, 1.591, 22.939], [9.929, 3.718, 17.258], [7.492, 8.586, 22.938], [4.64, 10.335, 24.944], [3.493, 1.584, 24.518], [3.625, 3.419, 21.183], [6.079, 6.835, 23.422], [9.947, 6.42, 17.501], [3.494, 8.584, 24.522], [7.45, 10.339, 24.893], [6.386, 10.497, 21.156], [2.243, 5.087, 22.934], [3.594, 10.141, 20.944], [8.744, 8.585, 24.522], [9.893, 3.334, 24.943], [10.214, 1.585, 23.128], [3.87, 4.995, 19.232], [8.495, 1.594, 16.497], [4.64, 3.333, 24.946], [5.015, 3.205, 17.612], [8.944, 3.303, 21.117], [2.602, 1.602, 20.852], [7.45, 6.837, 24.895], [6.844, 2.123, 19.17], [8.875, 6.942, 20.872], [2.242, 8.585, 22.938], [0.83, 10.336, 23.418], [8.746, 1.585, 24.523], [3.672, 6.856, 20.872], [3.935, 4.876, 17.055], [0.816, 5.19, 16.639], [8.048, 5.413, 17.578], [4.579, 2.836, 14.448], [1.015, 8.349, 19.252], [9.187, 3.528, 14.718], [1.102, 6.808, 21.287], [9.107, 5.547, 11.607], [4.314, 10.373, 15.644], [7.719, 2.39, 12.261], [0.473, 5.37, 12.108], [7.236, 3.95, 16.365], [6.045, 8.614, 19.565], [8.223, 5.474, 13.367], [8.675, 7.318, 14.254], [7.449, 8.836, 17.176], [2.207, 8.568, 17.382], [2.243, 3.794, 17.09], [8.745, 8.663, 15.806], [1.043, 4.824, 14.724], [1.08, 10.297, 17.716], [4.838, 9.74, 13.484], [9.016, 4.931, 19.305], [1.061, 5.066, 19.388], [1.602, 2.051, 19.077], [8.54, 3.812, 11.082], [0.156, 7.165, 14.174], [4.47, 4.538, 12.594], [3.725, 10.805, 17.576], [9.465, 1.506, 19.328], [10.359, 10.216, 19.415], [2.077, 1.637, 17.095], [1.122, 10.389, 21.045], [3.162, 1.575, 15.36], [2.203, 6.567, 17.097]]}, "run_times": ["melt and quench of 2 cells with the learned potential PET-MAD, 64 runs (180 atoms): 2,368 to 6,278 s each on 4 vCPUs (AMD EPYC, Intel Xeon).", "r²SCAN relaxation, 126 runs (180 atoms): 95 to 953 s each on 16 vCPUs (AMD EPYC, Intel Xeon).", "HSE06 single point, 4 runs (180 atoms): 495 to 912 s each on 16 vCPUs (AMD EPYC, Intel Xeon)."]}